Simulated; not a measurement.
{"material": "amorphous Zr₃₀Cu₂₀Ni₂₀Nb₁₅Ti₁₅", "nominal_atomic_percent": {"Cu": 20.0, "Nb": 15.0, "Ni": 20.0, "Ti": 15.0, "Zr": 30.0}, "how_its_cells_were_made": "The learned potential PET-MAD-S 1.6 cooled 6 melts of about 100 atoms (starting temperature 1700 to 2100 K) at 13 to 17 K/ps, with its pressure corrected to DFT's, to 45% of their starting temperature, and then to 300 K in a few ps. VASP, in r²SCAN at one k-point, without spin, then relaxed each glass's atoms and volume at 0 K. So fast a quench leaves more disorder than a real glass has, and the composition may really crystallise or unmix.", "cell": "Number 5 of 6. One cell's values scatter about the glass's.", "atoms_in_the_cell": {"Cu": 19, "Nb": 15, "Ni": 20, "Ti": 15, "Zr": 30}, "structure": {"method": "A learned potential's quench, relaxed in r²SCAN by VASP.", "cubic_cell_side_angstrom": 11.809, "positions_angstrom": {"Cu": [[2.11, 11.66, 9.47], [6.71, 5.43, 0.38], [8.87, 2.37, 9.72], [11.26, 6.88, 2.8], [9.91, 10.95, 11.41], [1.77, 8.96, 9.24], [3.98, 4.68, 3.62], [1.06, 1.99, 8.25], [5.05, 7.1, 6.76], [5.18, 10.85, 6.25], [9.57, 11.69, 9.0], [2.63, 4.73, 1.31], [1.12, 0.94, 6.05], [7.8, 2.09, 2.99], [9.01, 10.16, 4.55], [1.25, 0.81, 3.59], [5.68, 10.05, 10.31], [9.44, 11.13, 6.65], [0.67, 4.04, 6.67]], "Nb": [[0.22, 2.73, 1.66], [5.38, 7.5, 10.98], [9.11, 6.11, 1.0], [6.04, 0.39, 2.05], [6.26, 9.87, 3.62], [9.03, 7.22, 8.31], [7.08, 7.79, 1.65], [10.05, 8.57, 6.38], [10.68, 8.55, 0.66], [10.08, 3.89, 11.59], [5.82, 7.06, 4.06], [2.97, 2.8, 5.31], [10.91, 5.83, 5.48], [10.56, 6.4, 10.48], [10.55, 9.22, 9.46]], "Ni": [[5.12, 3.58, 1.63], [2.78, 6.92, 3.0], [2.89, 11.37, 1.73], [1.58, 5.7, 9.91], [6.37, 10.18, 0.7], [8.25, 3.89, 7.84], [0.76, 7.85, 11.01], [5.45, 1.64, 6.44], [2.43, 8.2, 7.04], [2.36, 10.57, 6.01], [6.42, 7.81, 8.7], [5.38, 0.16, 8.68], [1.93, 0.94, 11.72], [5.56, 5.39, 8.55], [7.75, 1.09, 7.7], [1.74, 10.15, 3.55], [9.87, 3.69, 5.58], [0.49, 10.32, 10.99], [10.95, 9.44, 3.13], [3.28, 1.94, 9.55]], "Ti": [[2.83, 6.99, 11.73], [5.4, 2.45, 3.93], [9.61, 1.59, 1.05], [0.29, 2.88, 4.56], [1.17, 5.06, 3.44], [10.22, 4.22, 2.95], [7.01, 8.74, 6.02], [4.73, 6.11, 1.7], [7.71, 5.43, 9.84], [3.34, 0.79, 7.32], [1.39, 8.51, 1.78], [11.58, 10.89, 4.97], [7.75, 2.82, 5.74], [0.26, 5.64, 0.83], [3.55, 6.81, 8.92]], "Zr": [[8.7, 10.64, 1.97], [10.04, 1.16, 3.86], [10.76, 4.23, 8.64], [2.98, 2.24, 2.08], [0.72, 8.12, 4.87], [10.36, 1.67, 7.08], [8.95, 7.59, 3.73], [11.46, 1.1, 10.41], [7.29, 4.8, 3.21], [0.4, 6.97, 8.01], [6.1, 2.71, 8.87], [7.9, 5.9, 6.19], [7.1, 2.88, 0.34], [4.62, 0.99, 11.34], [2.98, 3.95, 8.1], [0.41, 10.55, 7.7], [7.43, 10.24, 8.23], [7.23, 0.17, 5.16], [4.16, 9.64, 8.2], [2.58, 5.84, 5.78], [3.02, 9.96, 11.3], [0.15, 11.39, 1.54], [4.46, 4.5, 10.9], [4.31, 9.12, 1.86], [3.76, 8.73, 4.89], [8.16, 8.55, 10.92], [3.77, 0.0, 4.19], [7.53, 0.21, 10.83], [5.33, 4.41, 6.08], [1.42, 3.47, 10.83]]}}, "density": {"method": "The volume that VASP's r²SCAN gave after the learned potential's quench.", "known_error": "Against 31 measured amorphous metals it was 3% high on average, and its root-mean-square error in a change was 9%.", "g_per_cm3": 7.29}, "resistivity": {"method": "Calculated by the Kubo–Greenwood formula, in r²SCAN without spin, by our plane-wave PAW DFT code, at 500 eV on a shifted 3×3×3 mesh. The formula's delta function is broadened to a half-width of 0.1 eV at 1/e of its height. The conductivity is averaged over the axes. The structure is VASP's relaxed one, with no thermal motion, so the temperature enters only by the Fermi function. Spin–orbit coupling, localisation beyond the cell, and a real sample's impurities, voids and surfaces are left out.", "known_error": "It narrowly missed our bar on 93 measured amorphous metals with under 40% of Mn, Fe and Co. It was about 10% low on average, and the root-mean-square error of the logarithm was 26% (32% among films), against 53% for one constant. By a split made afterwards, the 71 that are based on transition metals give 21% against 28%, with 83% of clearly different pairs in the right order, where our bar is 85%. All ten that measure over 300 µΩ cm came out at 0.4 to 0.7 of that. Only one of the 93 held nitrogen, and none was a boride or phosphide of an early transition metal.", "at_300_k_microohm_cm": 164.0, "at_other_broadenings_microohm_cm": {"0.05 eV": 165.0, "0.2 eV": 160.0, "0.4 eV": 151.0}, "notes_on_the_results": {"cautions": ["Among the checked alloys that were calculated at 100 to 200 µΩ cm, one constant did as well as this method (22%), so a small difference from another such alloy may not be real."]}}, "density_of_states": {"method": "Our sums over the same levels, in r²SCAN without spin, by our plane-wave PAW DFT code, each broadened by exp(−x²/s²) with s = 0.15 eV, and counting both spins.", "known_error": "It wasn't checked against measurements. A measured Sommerfeld coefficient is larger than the bare one, by the electrons' coupling to vibrations and spins.", "at_the_fermi_level_per_ev_and_atom": 0.9}, "run_times": ["r²SCAN ground state and Kubo–Greenwood sums in our DFT code (99 atoms): 392 s on 16 vCPUs (AMD EPYC)."]}